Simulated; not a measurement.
{"formula": "YbAlB4", "space_group": "Pbam", "property": "optical response and colour of a metal", "method": {"name": "r²SCAN", "program": "dft", "known_error": "In our tests on 21 metals, its reflectance near 633 nm missed the measured one by 4 percentage points in the median, but by 19 to 28 in copper, TiN and AuAl₂, and in an earlier test by 38 in VN."}, "notes": ["The spectrum is that of independent particles, without local fields or spin–orbit coupling. The free electrons' damping isn't calculated, but taken as 0.1 eV. The transitions between bands are smeared by 0.1 eV, and their lifetimes, which would smooth peaks and dips, are left out.", "A reflectance is a flat surface's at normal incidence, and the colour is that of its mirror reflection in daylight. They and ε are means over polarisations. The film is free-standing and has that mean ε, and the sunlight is AM1.5G. The sphere is far smaller than the wavelength, and a value for a range is a mean over photon energy.", "Correlation, which makes the electrons of a narrow f band heavier, is left out, so the real plasma energies are probably lower. r²SCAN misplaces the f levels of Yb, so the transitions from or to them are unreliable.", "The lowest plasmon is taken as the first energy at which ε₁ rises through zero with an ε₂ under 2, or under 5 if that zero is sharp. The strongest peak of energy loss can lie far higher. Over 8 eV ε₁ often grazes zero, so the plasmon can be many eV wide, and another zero could have counted. Its energy hasn't been tested against measurement.", "The remaining notes are on the crystal's structure and ground state.", "r²SCAN binds trivalent Yb too weakly, by about 0.6 eV for each Yb atom beyond its usual error, and divalent YbCl₂ by 0.4, in our tests against measurement. It also puts Yb's filled 4f levels too high, which narrows the gap of a compound of divalent Yb or closes it."], "values": {"unscreened_plasma_energy_of_free_electrons_eV": 3.12, "least_unscreened_plasma_energy_over_polarisations_eV": 2.16, "polarisation_of_plasmon_and_onset": "along c", "lowest_plasmon_eV": 19.23, "interband_onset_eV": null, "reflectance_percent": {"450 nm": 38, "550 nm": 45, "633 nm": 49, "650 nm": 50}, "permittivity_at_633_nm": {"ε1": 0.59, "ε2": 11}, "interband_ε2": {"0.5 eV": 51, "0.75 eV": 28, "1 eV": 41, "1.25 eV": 25, "1.5 eV": 15, "2 eV": 11, "3 eV": 8.6, "5 eV": 8.8}, "colour_CIELAB": {"L*": 73, "a*": 1, "b*": 8, "C*": 8}, "sunlight_absorbed_by_an_opaque_piece_percent": 48, "daylight_through_a_10_nm_film_percent": 41, "width_of_hyperbolic_range_eV": 0.0, "absorption_of_a_small_sphere_in_water_um2_per_um3": {"400 to 700 nm": 19, "700 to 1350 nm": 5.7}, "mean_interband_ε2_from_800_to_2500_nm": 30}, "structure": {"cell": {"a": 5.944, "b": 11.509, "c": 3.472}, "sites": [["Yb", "4g", 0.129, 0.1504, 0], ["Al", "4g", 0.1399, 0.409, 0], ["B", "4h", 0.0263, 0.6931, 0.5], ["B", "4h", 0.1143, 0.5472, 0.5], ["B", "4h", 0.1327, 0.9692, 0.5], ["B", "4h", 0.2085, 0.8122, 0.5]], "relaxed_in": "r²SCAN", "starting_structure": "a measured one from the Crystallography Open Database"}, "ground_state": {"method": "r²SCAN", "program": "dft", "energy_above_hull_meV_per_atom": 0, "magnetic_order": "none"}, "notes_on_the_results": {"notes": ["The free electrons' plasma energy is 3.12 eV (2.2 along a, 2.2 along b and 4.5 along c). The plasmon is given for light polarised along c, where the crystal conducts best. That polarisation's ε₁ first rises through zero at 0.88 eV, but with an ε₂ of 37 that is too damped to count as a plasmon. The lowest zero that is sharp, or has little loss, is the plasmon at 19.23 eV.", "Up to 8 eV, the mean ε₂ of the transitions between bands has local peaks of 43 at 1.0 eV and 10 at 3.8 eV. For light polarised along c, the ε₂ of the transitions between bands is already over 1 at 0.3 eV, the lowest energy that is looked at, so no onset is given. A clear window, in which it stays under 1 just above the plasmon, is looked for only where the plasmon lies under 5 eV.", "At 633 nm, by axis, ε is 5.5 + 11i along a, 6.1 + 12i along b and −9.7 + 9.3i along c. Depending on the polarisation, it reflects 39% along a, 39% along b and 68% along c, a contrast of 29 points.", "The absorption of a small sphere of it in water has no strong, clear peak between 0.5 and 5 eV, but rises to 40 μm² per μm³ by 5 eV. The sphere's plasmon needs ε₁ near −3.5 and a small ε₂.", "From 1.03 eV to 2.90 eV, ε₁ is negative for one polarisation and positive for another, and that is the widest of several such stretches. But to count as hyperbolic it has to be larger in size than ε₂ in both, and no such range is 0.05 eV wide. Within that stretch it comes nearest at 2.37 eV, where ε is 6.3 + 10i along a, 6.2 + 11i along b and −4.3 + 7.1i along c.", "The remaining notes are on the crystal's structure and ground state.", "Spin–orbit coupling takes the ground state's density of states at the Fermi level from 0.31 to 0.46 per eV per atom."]}, "run_times": {"this_property": ["r²SCAN single point with independent-particle optics (24 atoms, 252 k-points, 126-point k-mesh for the optics, 181 bands, k·p interpolation between the k-points): 60 s on 16 vCPUs (AMD EPYC)."]}}